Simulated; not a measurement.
{"formula": "Hf4Zr4In3", "space_group": "Immm", "property": "plasma frequency and Fermi velocity", "method": {"name": "r²SCAN", "program": "The DFT code and BoltzTraP2 26.3.1", "known_error": "In our tests on 28 metals, its plasma frequencies missed the measured ones by 13% in the median and were mostly too high, most of all in the magnets Fe and FeSn, at 1.7 and 2.6 times the measured."}, "notes": ["BoltzTraP2 interpolated the bands from 1062 irreducible k-points. The sums over the Fermi surface are at 300 K, without spin–orbit coupling. The plasma frequency is Drude's, unscreened. All electrons are taken to have one mean free path λ, which isn't calculated. Correlations that make electrons heavier are left out."], "values": {"plasma_frequency_eV": 2.79, "rms_fermi_velocity_1e5_m_per_s": 3.37, "resistivity_times_mean_free_path_1e-16_ohm_m2": 24.2, "lowest_plasma_frequency_eV": 1.3, "highest_plasma_frequency_eV": 4.13, "resistivity_times_mean_free_path_along_best_axis_1e-16_ohm_m2": 13.0, "resistivity_times_mean_free_path_along_worst_axis_1e-16_ohm_m2": 83.4}, "structure": {"cell": {"a": 3.303, "b": 4.154, "c": 35.891}, "sites": [["Hf", "4i", 0, 0, 0.0921], ["Hf", "4i", 0, 0, 0.2702], ["Zr", "4i", 0, 0, 0.1822], ["Zr", "4i", 0, 0, 0.4545], ["In", "2a", 0, 0, 0], ["In", "4i", 0, 0, 0.3639]], "relaxed_in": "r²SCAN", "starting_structure": "a calculated one from the Alexandria database"}, "ground_state": {"method": "r²SCAN", "program": "dft", "energy_above_hull_meV_per_atom": 47, "magnetic_order": "none"}, "notes_on_the_results": {"notes": ["The plasma frequency is 4.13 eV along a, 2.16 along b and 1.30 along c, with a root mean square of 2.79. On their own k-mesh, these sums have 0.59 states per eV and atom at the Fermi level.", "The resistivity times λ is 13.0 × 10⁻¹⁶ Ω m² along a, 28.8 along b and 83.4 along c, with a harmonic mean of 24.2."]}, "run_times": {"this_property": ["r²SCAN single point with band energies, 7 runs (11 atoms, 192 k-points): from 9 s (bands at 70 k-points) to 63 s (bands at 1,062 k-points) on 16 vCPUs (Intel Xeon), summing to 4.1 min.", "BoltzTraP2, band interpolation and Boltzmann transport, 4 runs (11 atoms, 10 bands): from 3 s (70 irreducible k-points) to 7 s (1,062 irreducible k-points) on 4 vCPUs (AMD EPYC), summing to 17 s.", "Together these used 66 vCPU-minutes."]}}